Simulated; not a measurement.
{"formula": "Sb2Te3", "space_group": "R-3m", "property": "the band gap as a Kohn–Sham gap plus an explicit derivative discontinuity", "method": {"name": "the GLLB-SC potential, starting from the crystal as relaxed in r²SCAN+rVV10", "program": "GPAW 26.7.0", "run_in": "GLLB-SC", "in_general": "Kuisma and colleagues' potential (2010) models exact exchange, and jumps when an electron is added. It runs self-consistently on the ground state's structure, in any antiferromagnetic order, without spin–orbit coupling. Against measured gaps (Tran and Blaha's list, 2017), at measured cells, ours err by 0.35 eV without bias for 29 common s–p semiconductors. They average 0.8 eV too high for 19 wide-gap insulators, and 0.9 too low for four copper(I) compounds. GPAW gives the levels and the discontinuity, and our own scripts find the band edges. Any check in JDFTx uses pseudopotentials from an atomic solver of our own, since it can't read GPAW's files."}, "values": {"band_gap_in_GLLB-SC_in_eV": 0.41, "excess_of_the_least_direct_gap_over_the_band_gap_in_GLLB-SC_in_eV": 0}, "structure": {"cell": {"a": 4.284, "c": 31}, "sites": [["Sb", "6c", 0, 0, 0.3971], ["Te", "3a", 0, 0, 0], ["Te", "6c", 0, 0, 0.2148]], "relaxed_in": "r²SCAN+rVV10", "starting_structure": "a measured one from the Crystallography Open Database"}, "notes_on_the_results": {"notes": ["Band gap in GLLB-SC, by GPAW, on the structure that r²SCAN+rVV10 gave: 0.41 eV, direct, at Γ.", "The Kohn–Sham levels lie 0.29 eV apart, and the derivative discontinuity raises the empty ones by 0.12 eV.", "Band gap in r²SCAN+rVV10 itself, by our DFT code in the ground state: 0.29 eV, direct, at Γ."]}, "run_times": {"this_calculation": ["GPAW, GLLB-SC ground state and band-edge search (5 atoms, 121 k-points): 5.7 min on 16 vCPUs (AMD EPYC)."]}}